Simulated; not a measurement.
{"formula": "Zr3Ti13", "space_group": "Amm2", "property": "relaxed structure and formation energy", "method": {"name": "r²SCAN", "program": "dft", "known_error": "On alloys and other crystals with few anions or none in our tests, it missed measured formation enthalpies by 0.05 eV per atom and volumes by 1.5% on average. Its competing phases and elements may have used any of our builds. Put on one zero, their energies agreed within 0.13 meV per atom in nine of ten, but about one magnetic run in fifty ended in another state."}, "notes": ["A learned potential took the relaxation's first steps, and DFT finished it. No distortion of lower symmetry was looked for, except any that an order of spins or orbitals brings, so the crystal may be unstable against one.", "The hull is built from a list of measured and predicted phases of these elements, in the same method. Most of those were relaxed by a learned potential and then loosely by DFT, which in a few left the potential's cell as it was.", "In our tests the cohesive energies of 22 transition metals missed by 0.4 eV per atom on average, and a compound carries its elements' errors in proportion.", "The states at the Fermi level are averaged over about 0.1 eV.", "A label such as Zr1 counts that element's sites, in the structure's order.", "The formation energy is relative to ω-Zr (lower in r²SCAN than its usual form) and ω-Ti (lower in r²SCAN than its usual form).", "Our list of phases has no other structure of this formula, so none was compared."], "values": {"formation_energy_eV_per_atom": 0.056, "energy_above_hull_meV_per_atom": 56, "cohesive_energy_eV_per_atom": 4.82, "band_gap_eV": 0.0, "states_at_fermi_level_per_eV_per_atom": 0.91, "unenhanced_sommerfeld_coefficient_mJ_per_K2_per_mol_of_atoms": 2.15, "density_g_per_cm3": 5.03, "volume_Å3_per_atom": 18.47, "magnetic_order": "none", "dimensions_of_bonding": 3, "is_polar": true, "nearest_neighbours_Å": {"Ti–Ti": 2.81, "Zr–Ti": 2.89, "Zr–Zr": 2.95}, "neighbours": {"Zr1": "10 Ti (2 at 2.89, 2 at 3.00 and 6 at 3.01 Å) and 2 Zr at 3.11 Å [anticuboctahedron]", "Zr2": "3 Zr (1 at 2.95, 1 at 3.06 and 1 at 3.11 Å) and 9 Ti at 2.96 to 3.07 Å [anticuboctahedron]", "Ti1 and Ti3": "10 Ti at 2.86 to 3.03 Å and 2 Zr at 2.97 to 3.00 Å [anticuboctahedron]", "Ti2": "8 Ti (2 at 2.81, 4 at 2.97 and 2 at 3.02 Å) and 4 Zr (2 at 3.00 and 2 at 3.07 Å) [anticuboctahedron]", "Ti4": "11 Ti at 2.87 to 3.02 Å and 1 Zr at 3.01 Å [anticuboctahedron]", "Ti5": "3 Zr (1 at 2.89 and 2 at 2.96 Å) and 9 Ti at 2.91 to 3.03 Å [anticuboctahedron]", "Ti6 and Ti7": "10 Ti at 2.81 to 3.07 Å and 2 Zr at 3.00 to 3.03 Å [anticuboctahedron]"}, "lowest_mixture_of_other_formulas": [{"formula": "Ti", "share_of_atoms": 0.812}, {"formula": "Zr", "share_of_atoms": 0.188}], "energy_above_that_mixture_meV_per_atom": 56}, "structure": {"cell": {"a": 6.003, "b": 9.493, "c": 10.371}, "sites": [["Zr", "2a", 0, 0, 0], ["Zr", "4c", 0.2545, 0, 0.2614], ["Ti", "2a", 0, 0, 0.51], ["Ti", "2b", 0.5, 0, 0.0016], ["Ti", "2b", 0.5, 0, 0.5096], ["Ti", "4c", 0.2511, 0, 0.7488], ["Ti", "4d", 0, 0.2449, 0.8346], ["Ti", "4e", 0.5, 0.2398, 0.8419], ["Ti", "8f", 0.2554, 0.2445, 0.5866]], "relaxed_in": "r²SCAN", "before_relaxation": {"source": "a calculated one from the Alexandria database", "space_group": "Amm2", "cell": {"a": 6.003, "b": 9.508, "c": 10.347}, "sites": [["Zr", "2a", 0, 0, 0], ["Zr", "4c", 0.2543, 0, 0.2623], ["Ti", "2a", 0, 0, 0.5113], ["Ti", "2b", 0.5, 0, 0.0013], ["Ti", "2b", 0.5, 0, 0.5107], ["Ti", "4c", 0.2513, 0, 0.7486], ["Ti", "4d", 0, 0.2446, 0.8338], ["Ti", "4e", 0.5, 0.2396, 0.8409], ["Ti", "8f", 0.2553, 0.2441, 0.5858]]}}, "notes_on_the_results": {"notes": ["The relaxed crystal is itself among the listed phases, one from Alexandria.", "No lower state came from starting with parallel or opposed spins."]}, "run_times": {"relaxation_and_ground_state": ["The learned potential PET-MAD, first guess at the structure, which DFT may not use (16 atoms): 15 s on 4 vCPUs (AMD EPYC).", "r²SCAN single point, 2 runs (16 atoms): 40 s (180 k-points, light settings) and 53 s (32 k-points, spin-polarised) on 4 vCPUs (AMD EPYC).", "r²SCAN single point, 19 runs: from 20 s (16 atoms, 288 k-points) to 66 s (32 atoms, 90 k-points, spin-polarised, light settings) on 16 vCPUs (AMD EPYC), summing to 13 min.", "r²SCAN relaxation (16 atoms, 128 k-points, 5 steps): 20 s on 16 vCPUs (AMD EPYC).", "r²SCAN single point with band energies (16 atoms, 180 k-points, bands at 150 k-points): 34 s on 16 vCPUs (AMD EPYC).", "Together these used 3.8 vCPU-hours."]}}